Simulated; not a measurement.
{"formula": "C8H5FeNO2S", "space_group": "P-1", "property": "refractive index and optical absorption", "method": {"name": "r²SCAN+rVV10 by independent particles, moved to HSE06's gap, without excitons, local fields, phonons or spin–orbit coupling", "program": "dft"}, "notes": ["The onsets rest on HSE06's gap, which is too narrow in such crystals, and leave out excitons, which lower a real edge and so take back much of that error, or reverse it. In our two tests, that gap lay 0.3 and 0.4 eV above the measured edge of absorption.", "Coordinates of k are in the reciprocal axes of the conventional cell.", "The remaining notes are on the crystal's structure and ground state.", "In a crystal of molecules, the gap in r²SCAN+rVV10 was typically 35 to 45% narrower than by G₀W₀ in our tests."], "caution": "Some of these results are doubtful; see the notes after them.", "values": {"refractive_index_at_long_wavelengths": 1.83, "electronic_permittivity": 3.35, "refractive_index_at_589_nm": 1.87, "refractive_index_at_589_nm_by_polarisation": {"at 41° from b": 1.74, "at 31° from a": 1.89, "at 39° from c": 1.98}, "birefringence_at_long_wavelengths": 0.226, "birefringence_at_589_nm": 0.243, "abbe_number": 27, "onset_of_direct_absorption_at_1_per_μm_eV": 4.1, "onset_above_band_gap_eV": 0.07, "onset_of_direct_absorption_at_10_per_μm_eV": 4.75, "direct_absorption_at_589_nm_per_μm": 0, "efficiency_of_an_ideal_solar_cell_0.5_μm_thick_by_direct_absorption_percent": 0.0}, "structure": {"cell": {"a": 6.651, "b": 6.893, "c": 10.668, "alpha": 93.05, "beta": 94.92, "gamma": 117.6}, "sites": [["N", "2i", 0.1113, 0.3435, 0.137], ["H", "2i", 0.2233, 0.5557, 0.9451], ["H", "2i", 0.2694, 0.6895, 0.7122], ["H", "2i", 0.3071, 0.2098, 0.9496], ["H", "2i", 0.3782, 0.4221, 0.5714], ["H", "2i", 0.3967, 0.1262, 0.7176], ["Fe", "2i", 0.0347, 0.2352, 0.7354], ["C", "2i", 0.1082, 0.2494, 0.2253], ["C", "2i", 0.1328, 0.7153, 0.3805], ["C", "2i", 0.1717, 0.8477, 0.1597], ["C", "2i", 0.2729, 0.4875, 0.8678], ["C", "2i", 0.2961, 0.5567, 0.7448], ["C", "2i", 0.3153, 0.3019, 0.8698], ["C", "2i", 0.3532, 0.4149, 0.6698], ["C", "2i", 0.3668, 0.2612, 0.7482], ["O", "2i", 0.2427, 0.6785, 0.4549], ["O", "2i", 0.3085, 0.9056, 0.0921], ["S", "2i", 0.1058, 0.1204, 0.3531]], "relaxed_in": "r²SCAN+rVV10", "starting_structure": "a measured one from the Crystallography Open Database"}, "ground_state": {"method": "r²SCAN+rVV10", "program": "dft", "energy_above_hull_meV_per_atom": 341, "magnetic_order": "none"}, "notes_on_the_results": {"notes": ["The shift to HSE06's gap, of 1.41 eV, is probably set by d or f levels. It would then be false for the other transitions, and this spectrum far from the real one.", "Every transition is moved up by 1.41 eV, which makes the least direct gap 4.06 eV, as in HSE06. The band gap in HSE06 is 4.03 eV, and without phonons nothing is absorbed between the two.", "The transition across r²SCAN+rVV10's least direct gap, at the zone-boundary point k = (0.5, −0.5, 0), is weak: its Kane energy 2|p|²/m is 0.01 eV, as a mean over polarisations. That is summed over the 2 transitions within about 0.03 eV of the lowest. The first transition at that point whose mean Kane energy is 1 eV or more lies 1.58 eV higher.", "Some polarisation reaches 1 per μm at 4.06 eV, but from 4.36 to 4.60 eV none does, and only at 4.70 eV do they all. The first polarisation lies nearly perpendicular to the ac plane and the last at 22° from c, 87° apart. In between, the strongest absorption falls back to 0.00 per μm, at 4.46 eV.", "Up to 11 eV, the mean ε₂, smoothed by 0.1 eV, has 7 peaks, of which the lowest in energy and the most prominent are 0.23 at 4.2 eV, 3.6 at 5.8 eV, 5.8 at 7.2 eV and 3.7 at 9.3 eV.", "A weaker band lies below the main absorption, and the onset at 1 per μm may be either's.", "If this gap lies between the filled and the empty d levels of Fe, HSE06 may overstate it, since in pyrite it sets such levels over 1 eV farther apart than GW does (Zhang and Jiang, 2021, Front. Chem. 9, 747972). The onsets would then be too high, and the index too low."], "on_the_method": {"known_error": "In our test on pyrite, in which so large a shift was set by d levels, this method put the edge of absorption over 1 eV too high."}}, "run_times": {"this_property": ["HSE06 single point with band energies (36 atoms, 24 k-points, bands at 5 k-points): 33 s on 32 vCPUs (Intel Xeon).", "r²SCAN+rVV10 single point with independent-particle optics (36 atoms, 48 k-points, 24-point k-mesh for the optics, 183 bands, k·p interpolation between the k-points): 39 s on 16 vCPUs (Intel Xeon).", "r²SCAN+rVV10 single point with independent-particle optics (36 atoms, 48 k-points, 1 k-point for the optics, 64 empty bands): 48 s on 16 vCPUs (Intel Xeon).", "Together these used 41 vCPU-minutes."]}}